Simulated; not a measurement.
{"material": "amorphous Er₂Hf₂O₇ on GaN", "family": "amorphous insulators on GaN and silicon carbide", "design": {"channel": "GaN", "host": "Hf", "guest": "Er", "share": 0.5, "nitrogen": 0}, "what": "one periodic stack of amorphous Er₂Hf₂O₇ and GaN(0001), with two interfaces", "formula": "Er18Ga120Hf18H18N120O72", "method": "Quenched from the melt with the learned potential PET-MAD, and partly relaxed in r²SCAN (our DFT code) with the channel's inner planes held. The barriers use this stack's line-up, HSE06 edges for the channel, and dielectric-dependent PBE0 edges for the vibrating glass. The channel is two mirrored halves, whose backs are capped with hydrogen and face each other across a gap.", "check_against_measurements": {"summary": "Barriers for holes were compared with 18 photoemission values from three groups, mostly of simple oxides on GaN. A change of insulator within one group's values was 0.63 eV off, against 1.03 eV for predicting no change, but among the metal oxides alone it was hardly better than predicting no change. Barriers for electrons failed the same check (1.6 eV off, no better than no change), and oxynitrides, the interface's own dipole and the other properties are unchecked.", "properties": {"barrier for holes": {"bar": "missed, with an error in a change of 0.63 eV, where 0.5 was allowed and predicting no change gives 1.03", "least_change_taken_as_resolved": "0.65 eV"}}, "failed": {"barrier for electrons": "an error in a change of 1.63 eV, against a bar of 0.50 and 1.60 for predicting no change"}}, "caveats": ["The learned potential treated Er as Y. DFT has Er with its 4f shell in the core, so the edges leave out any 4f levels.", "The hybrid's gaps of these glasses can miss those of real films by about 2 eV either way. Silica's is 9.9 eV against a measured 8.9 (Afanas'ev and Stesmans, 2000), and MgO's barriers on GaN are 2.3 eV for holes and 0.1 for electrons, against a measured 1.2 and 2.8 (Supardan and colleagues, 2019)."], "caution": "Some of these results are doubtful; see the notes after them.", "against_photoemission": "This very pair wasn't compared. In the check's HfO₂ on GaN, the barrier for holes is 0.31 eV above the median of 2 series of measurements (whose values span 1.3 eV). This design may miss by another amount.", "quench_ps": 13.8, "barriers_ev": {"electrons": 1.42, "holes": 1.471}, "r2scan_gap_at_one_k_point_ev": 2.417, "largest_force_left_ev_angstrom": 0.028, "structure_from_learned_potential": {"lattice_angstrom": [[9.567, 5.524, 0.0], [-9.567, 5.524, 0.0], [0.0, 0.0, 45.03]], "sites_fractional": [["Ga", 0.9991, 0.4967, 0.6216], ["Ga", 0.1657, 0.833, 0.6153], ["Ga", 0.0031, 0.0032, 0.6241], ["Ga", 0.1677, 0.3324, 0.625], ["Ga", 0.3326, 0.6649, 0.6243], ["Ga", 0.3418, 0.1679, 0.6247], ["Ga", 0.4988, 0.4987, 0.6234], ["Ga", 0.6638, 0.8336, 0.6253], ["Ga", 0.4978, 0.9955, 0.6228], ["Ga", 0.6688, 0.3386, 0.6224], ["Ga", 0.833, 0.6659, 0.6234], ["Ga", 0.8257, 0.1655, 0.6245], ["N", 0.1665, 0.6655, 0.6085], ["N", 0.3328, 0.9993, 0.6083], ["N", 0.1739, 0.1698, 0.6099], ["N", 0.3309, 0.4988, 0.6094], ["N", 0.4971, 0.8293, 0.6087], ["N", 0.5023, 0.3354, 0.6082], ["N", 0.6672, 0.6677, 0.6097], ["N", 0.8316, 0.9996, 0.61], ["N", 0.6619, 0.1667, 0.6088], ["N", 0.8366, 0.5027, 0.6079], ["N", 0.9986, 0.8336, 0.6089], ["N", 0.9995, 0.3292, 0.6096], ["Ga", 0.1672, 0.665, 0.5646], ["Ga", 0.3354, 0.0023, 0.5646], ["Ga", 0.1682, 0.1677, 0.5664], ["Ga", 0.3329, 0.4994, 0.566], ["Ga", 0.5001, 0.8325, 0.5658], ["Ga", 0.5004, 0.3338, 0.5655], ["Ga", 0.6662, 0.667, 0.5662], ["Ga", 0.8324, 0.9997, 0.5665], ["Ga", 0.6666, 0.167, 0.5657], ["Ga", 0.8334, 0.5003, 0.5651], ["Ga", 0.9977, 0.8334, 0.5648], ["Ga", 0.0, 0.3316, 0.5659], ["N", 0.0, 0.5, 0.5512], ["N", 0.1667, 0.8333, 0.5512], ["N", 0.0, 0.0, 0.5512], ["N", 0.1667, 0.3333, 0.5512], ["N", 0.3333, 0.6667, 0.5512], ["N", 0.3333, 0.1667, 0.5512], ["N", 0.5, 0.5, 0.5512], ["N", 0.6667, 0.8333, 0.5512], ["N", 0.5, 0.0, 0.5512], ["N", 0.6667, 0.3333, 0.5512], ["N", 0.8333, 0.6667, 0.5512], ["N", 0.8333, 0.1667, 0.5512], ["Ga", 0.0, 0.5, 0.5077], ["Ga", 0.1667, 0.8333, 0.5077], ["Ga", 0.0, 0.0, 0.5077], ["Ga", 0.1667, 0.3333, 0.5077], ["Ga", 0.3333, 0.6667, 0.5077], ["Ga", 0.3333, 0.1667, 0.5077], ["Ga", 0.5, 0.5, 0.5077], ["Ga", 0.6667, 0.8333, 0.5077], ["Ga", 0.5, 0.0, 0.5077], ["Ga", 0.6667, 0.3333, 0.5077], ["Ga", 0.8333, 0.6667, 0.5077], ["Ga", 0.8333, 0.1667, 0.5077], ["N", 0.1667, 0.6667, 0.4935], ["N", 0.3333, 1.0, 0.4935], ["N", 0.1667, 0.1667, 0.4935], ["N", 0.3333, 0.5, 0.4935], ["N", 0.5, 0.8333, 0.4935], ["N", 0.5, 0.3333, 0.4935], ["N", 0.6667, 0.6667, 0.4935], ["N", 0.8333, 1.0, 0.4935], ["N", 0.6667, 0.1667, 0.4935], ["N", 0.8333, 0.5, 0.4935], ["N", 0.0, 0.8333, 0.4935], ["N", 1.0, 0.3333, 0.4935], ["Ga", 0.1667, 0.6667, 0.4501], ["Ga", 0.3333, 1.0, 0.4501], ["Ga", 0.1667, 0.1667, 0.4501], ["Ga", 0.3333, 0.5, 0.4501], ["Ga", 0.5, 0.8333, 0.4501], ["Ga", 0.5, 0.3333, 0.4501], ["Ga", 0.6667, 0.6667, 0.4501], ["Ga", 0.8333, 1.0, 0.4501], ["Ga", 0.6667, 0.1667, 0.4501], ["Ga", 0.8333, 0.5, 0.4501], ["Ga", 0.0, 0.8333, 0.4501], ["Ga", 1.0, 0.3333, 0.4501], ["N", 0.0, 0.5, 0.4358], ["N", 0.1667, 0.8333, 0.4358], ["N", 0.0, 0.0, 0.4358], ["N", 0.1667, 0.3333, 0.4358], ["N", 0.3333, 0.6667, 0.4358], ["N", 0.3333, 0.1667, 0.4358], ["N", 0.5, 0.5, 0.4358], ["N", 0.6667, 0.8333, 0.4358], ["N", 0.5, 0.0, 0.4358], ["N", 0.6667, 0.3333, 0.4358], ["N", 0.8333, 0.6667, 0.4358], ["N", 0.8333, 0.1667, 0.4358], ["Ga", 0.0, 0.5, 0.3924], ["Ga", 0.1667, 0.8333, 0.3924], ["Ga", 0.0, 0.0, 0.3924], ["Ga", 0.1667, 0.3333, 0.3924], ["Ga", 0.3333, 0.6667, 0.3924], ["Ga", 0.3333, 0.1667, 0.3924], ["Ga", 0.5, 0.5, 0.3924], ["Ga", 0.6667, 0.8333, 0.3924], ["Ga", 0.5, 0.0, 0.3924], ["Ga", 0.6667, 0.3333, 0.3924], ["Ga", 0.8333, 0.6667, 0.3924], ["Ga", 0.8333, 0.1667, 0.3924], ["N", 0.1667, 0.6667, 0.3782], ["N", 0.3333, 1.0, 0.3782], ["N", 0.1667, 0.1667, 0.3782], ["N", 0.3333, 0.5, 0.3782], ["N", 0.5, 0.8333, 0.3782], ["N", 0.5, 0.3333, 0.3782], ["N", 0.6667, 0.6667, 0.3782], ["N", 0.8333, 1.0, 0.3782], ["N", 0.6667, 0.1667, 0.3782], ["N", 0.8333, 0.5, 0.3782], ["N", 0.0, 0.8333, 0.3782], ["N", 1.0, 0.3333, 0.3782], ["H", 0.3333, 1.0, 0.3555], ["H", 0.1667, 0.1667, 0.3555], ["H", 0.3333, 0.5, 0.3555], ["H", 0.5, 0.8333, 0.3555], ["H", 0.6667, 0.6667, 0.3555], ["H", 0.6667, 0.1667, 0.3555], ["H", 0.8333, 0.5, 0.3555], ["H", 0.0, 0.8333, 0.3555], ["H", 1.0, 0.3333, 0.3555], ["Ga", 0.0054, 0.502, 0.0015], ["Ga", 0.1745, 0.8326, 0.001], ["Ga", 0.0075, 0.9993, 0.9978], ["Ga", 0.1723, 0.3373, 0.9996], ["Ga", 0.3427, 0.67, 0.001], ["Ga", 0.3387, 0.1641, 0.9994], ["Ga", 0.5014, 0.4982, 0.0009], ["Ga", 0.6709, 0.8334, 0.0021], ["Ga", 0.51, 0.9996, 0.9997], ["Ga", 0.6698, 0.3345, 0.9983], ["Ga", 0.8362, 0.6662, 0.0012], ["Ga", 0.8376, 0.1667, 0.9997], ["N", 0.1718, 0.6663, 0.015], ["N", 0.3417, 0.9996, 0.014], ["N", 0.1717, 0.1671, 0.0129], ["N", 0.3375, 0.5, 0.015], ["N", 0.5077, 0.8363, 0.0158], ["N", 0.504, 0.3321, 0.014], ["N", 0.6691, 0.6656, 0.0149], ["N", 0.8416, 0.0022, 0.0132], ["N", 0.6729, 0.1695, 0.0136], ["N", 0.8359, 0.4997, 0.0142], ["N", 0.0052, 0.8338, 0.0141], ["N", 0.0022, 0.3321, 0.0143], ["Ga", 0.1674, 0.6668, 0.058], ["Ga", 0.3349, 0.0003, 0.0574], ["Ga", 0.1673, 0.1666, 0.0568], ["Ga", 0.3337, 0.4998, 0.0578], ["Ga", 0.5007, 0.8339, 0.0583], ["Ga", 0.5007, 0.3329, 0.0573], ["Ga", 0.6667, 0.6662, 0.058], ["Ga", 0.8352, 0.0009, 0.0573], ["Ga", 0.6675, 0.1673, 0.0572], ["Ga", 0.8332, 0.4995, 0.0576], ["Ga", 0.0008, 0.8339, 0.0575], ["Ga", 0.0003, 0.3329, 0.0576], ["N", 0.0, 0.5, 0.0719], ["N", 0.1667, 0.8333, 0.0719], ["N", 0.0, 0.0, 0.0719], ["N", 0.1667, 0.3333, 0.0719], ["N", 0.3333, 0.6667, 0.0719], ["N", 0.3333, 0.1667, 0.0719], ["N", 0.5, 0.5, 0.0719], ["N", 0.6667, 0.8333, 0.0719], ["N", 0.5, 0.0, 0.0719], ["N", 0.6667, 0.3333, 0.0719], ["N", 0.8333, 0.6667, 0.0719], ["N", 0.8333, 0.1667, 0.0719], ["Ga", 0.0, 0.5, 0.1154], ["Ga", 0.1667, 0.8333, 0.1154], ["Ga", 0.0, 0.0, 0.1154], ["Ga", 0.1667, 0.3333, 0.1154], ["Ga", 0.3333, 0.6667, 0.1154], ["Ga", 0.3333, 0.1667, 0.1154], ["Ga", 0.5, 0.5, 0.1154], ["Ga", 0.6667, 0.8333, 0.1154], ["Ga", 0.5, 0.0, 0.1154], ["Ga", 0.6667, 0.3333, 0.1154], ["Ga", 0.8333, 0.6667, 0.1154], ["Ga", 0.8333, 0.1667, 0.1154], ["N", 0.1667, 0.6667, 0.1296], ["N", 0.3333, 1.0, 0.1296], ["N", 0.1667, 0.1667, 0.1296], ["N", 0.3333, 0.5, 0.1296], ["N", 0.5, 0.8333, 0.1296], ["N", 0.5, 0.3333, 0.1296], ["N", 0.6667, 0.6667, 0.1296], ["N", 0.8333, 1.0, 0.1296], ["N", 0.6667, 0.1667, 0.1296], ["N", 0.8333, 0.5, 0.1296], ["N", 0.0, 0.8333, 0.1296], ["N", 1.0, 0.3333, 0.1296], ["Ga", 0.1667, 0.6667, 0.173], ["Ga", 0.3333, 1.0, 0.173], ["Ga", 0.1667, 0.1667, 0.173], ["Ga", 0.3333, 0.5, 0.173], ["Ga", 0.5, 0.8333, 0.173], ["Ga", 0.5, 0.3333, 0.173], ["Ga", 0.6667, 0.6667, 0.173], ["Ga", 0.8333, 1.0, 0.173], ["Ga", 0.6667, 0.1667, 0.173], ["Ga", 0.8333, 0.5, 0.173], ["Ga", 0.0, 0.8333, 0.173], ["Ga", 1.0, 0.3333, 0.173], ["N", 0.0, 0.5, 0.1872], ["N", 0.1667, 0.8333, 0.1872], ["N", 0.0, 0.0, 0.1872], ["N", 0.1667, 0.3333, 0.1872], ["N", 0.3333, 0.6667, 0.1872], ["N", 0.3333, 0.1667, 0.1872], ["N", 0.5, 0.5, 0.1872], ["N", 0.6667, 0.8333, 0.1872], ["N", 0.5, 0.0, 0.1872], ["N", 0.6667, 0.3333, 0.1872], ["N", 0.8333, 0.6667, 0.1872], ["N", 0.8333, 0.1667, 0.1872], ["Ga", 0.0, 0.5, 0.2307], ["Ga", 0.1667, 0.8333, 0.2307], ["Ga", 0.0, 0.0, 0.2307], ["Ga", 0.1667, 0.3333, 0.2307], ["Ga", 0.3333, 0.6667, 0.2307], ["Ga", 0.3333, 0.1667, 0.2307], ["Ga", 0.5, 0.5, 0.2307], ["Ga", 0.6667, 0.8333, 0.2307], ["Ga", 0.5, 0.0, 0.2307], ["Ga", 0.6667, 0.3333, 0.2307], ["Ga", 0.8333, 0.6667, 0.2307], ["Ga", 0.8333, 0.1667, 0.2307], ["N", 0.1667, 0.6667, 0.2449], ["N", 0.3333, 1.0, 0.2449], ["N", 0.1667, 0.1667, 0.2449], ["N", 0.3333, 0.5, 0.2449], ["N", 0.5, 0.8333, 0.2449], ["N", 0.5, 0.3333, 0.2449], ["N", 0.6667, 0.6667, 0.2449], ["N", 0.8333, 1.0, 0.2449], ["N", 0.6667, 0.1667, 0.2449], ["N", 0.8333, 0.5, 0.2449], ["N", 0.0, 0.8333, 0.2449], ["N", 1.0, 0.3333, 0.2449], ["H", 0.3333, 1.0, 0.2676], ["H", 0.1667, 0.1667, 0.2676], ["H", 0.3333, 0.5, 0.2676], ["H", 0.5, 0.8333, 0.2676], ["H", 0.6667, 0.6667, 0.2676], ["H", 0.6667, 0.1667, 0.2676], ["H", 0.8333, 0.5, 0.2676], ["H", 0.0, 0.8333, 0.2676], ["H", 1.0, 0.3333, 0.2676], ["O", 0.749, 0.685, 0.8558], ["Hf", 0.6288, 0.4187, 0.7451], ["Hf", 0.6663, 0.6649, 0.9361], ["Hf", 0.4627, 0.3193, 0.9297], ["Er", 0.073, 0.1899, 0.7584], ["Er", 0.1828, 0.7172, 0.749], ["O", 0.8332, 0.1653, 0.9557], ["Er", 0.7453, 0.0397, 0.8182], ["O", 0.1802, 0.8385, 0.96], ["O", 0.5367, 0.0331, 0.8273], ["O", 0.7641, 0.5804, 0.7209], ["Er", 0.9532, 0.1309, 0.6878], ["Hf", 0.6795, 0.973, 0.9314], ["O", 0.7914, 0.3533, 0.8959], ["O", 0.482, 0.1836, 0.9042], ["O", 0.3269, 0.9123, 0.7243], ["O", 0.009, 0.5858, 0.8535], ["O", 0.9145, 0.9583, 0.836], ["O", 0.834, 0.6565, 0.6646], ["O", 0.1668, 0.3527, 0.9594], ["Hf", 0.3459, 0.9108, 0.8104], ["O", 0.6229, 0.7862, 0.9062], ["O", 0.0266, 0.5583, 0.7173], ["O", 0.7533, 0.4049, 0.7772], ["O", 0.8055, 0.167, 0.6649], ["O", 0.1645, 0.3369, 0.6682], ["O", 0.3039, 0.6498, 0.6651], ["O", 0.02, 0.354, 0.909], ["O", 0.6646, 0.8468, 0.7868], ["O", 0.4879, 0.4877, 0.6639], ["Er", 0.4326, 0.5862, 0.7546], ["O", 0.3357, 0.7493, 0.7865], ["O", 0.7003, 0.3636, 0.6631], ["Er", 0.2086, 0.5574, 0.9328], ["O", 0.5177, 0.4961, 0.9598], ["O", 0.0066, 0.5014, 0.6628], ["Er", 0.363, 0.2877, 0.8025], ["O", 0.1377, 0.1036, 0.7941], ["O", 0.9065, 0.0095, 0.7301], ["O", 0.291, 0.2982, 0.9084], ["O", 0.5414, 0.9988, 0.9589], ["O", 0.8342, 0.6806, 0.9599], ["O", 0.1632, 0.9253, 0.9025], ["Er", 0.599, 0.1672, 0.689], ["Hf", 0.1534, 0.7687, 0.8758], ["Hf", 0.3161, 0.0595, 0.7468], ["O", 0.3668, 0.5806, 0.8967], ["O", 0.7952, 0.1691, 0.8578], ["Hf", 0.8022, 0.8737, 0.8748], ["O", 0.6331, 0.0244, 0.7204], ["O", 0.4836, 0.4699, 0.7238], ["O", 0.422, 0.5791, 0.8377], ["O", 0.6371, 0.8524, 0.8498], ["O", 0.8428, 0.1406, 0.7732], ["O", 0.406, 0.1175, 0.7873], ["Er", 0.6385, 0.6745, 0.817], ["O", 0.7572, 0.3456, 0.7193], ["O", 0.4852, 0.9769, 0.6629], ["Hf", 0.0198, 0.8191, 0.9353], ["O", 0.2149, 0.1539, 0.7307], ["Hf", 0.9501, 0.3579, 0.865], ["Er", 0.0687, 0.1858, 0.9282], ["O", 0.5939, 0.761, 0.727], ["Hf", 0.7232, 0.9521, 0.7467], ["Er", 0.9054, 0.3636, 0.7525], ["Hf", 0.8797, 0.5142, 0.8112], ["Er", 0.2, 0.5336, 0.8142], ["Hf", 0.4573, 0.7699, 0.877], ["O", 0.0047, 0.4989, 0.9601], ["O", 0.6842, 0.3394, 0.9568], ["Er", 0.346, 0.3004, 0.6915], ["O", 0.0455, 0.5564, 0.7807], ["O", 0.7333, 0.4045, 0.8426], ["Er", 0.3733, 0.9813, 0.9295], ["O", 0.3614, 0.6848, 0.9617], ["O", 0.9613, 0.3784, 0.8195], ["O", 0.3923, 0.1769, 0.6639], ["O", 0.3091, 0.7648, 0.8463], ["O", 0.8474, 0.7705, 0.9077], ["O", 0.0237, 0.9949, 0.9562], ["O", 0.0216, 0.0192, 0.6635], ["Hf", 0.8528, 0.3457, 0.9376], ["O", 0.2939, 0.7681, 0.9035], ["Hf", 0.3327, 0.4188, 0.8697], ["Hf", 0.855, 0.511, 0.6889], ["O", 0.248, 0.4067, 0.7818], ["Er", 0.6044, 0.1919, 0.8651], ["Hf", 0.1511, 0.4986, 0.6916], ["O", 0.1808, 0.9016, 0.8376], ["Hf", 0.0413, 0.9082, 0.8108], ["O", 0.8911, 0.7061, 0.804], ["O", 0.8593, 0.0334, 0.906], ["O", 0.6354, 0.8146, 0.6657], ["O", 0.5503, 0.9731, 0.8982], ["O", 0.6084, 0.4981, 0.9074], ["O", 0.5491, 0.4895, 0.7819], ["Er", 0.802, 0.5566, 0.8823], ["O", 0.178, 0.8852, 0.7772], ["O", 0.4012, 0.3089, 0.8474], ["O", 0.0516, 0.3223, 0.722], ["O", 0.3623, 0.1611, 0.9588], ["Er", 0.4662, 0.8248, 0.6948], ["O", 0.0069, 0.6538, 0.9085], ["O", 0.6815, 0.833, 0.9608], ["Er", 0.6509, 0.6527, 0.6903], ["O", 0.487, 0.2275, 0.7268], ["O", 0.2958, 0.6205, 0.7237], ["O", 0.1485, 0.3823, 0.8552]]}, "structure_after_r2scan": {"lattice_angstrom": [[9.567, 5.524, 0.0], [-9.567, 5.524, 0.0], [0.0, 0.0, 45.03]], "sites_fractional": [["Ga", 0.9955, 0.4957, 0.6218], ["Ga", 0.1641, 0.8324, 0.616], ["Ga", 0.9997, 0.0009, 0.6246], ["Ga", 0.1649, 0.3323, 0.6253], ["Ga", 0.329, 0.6631, 0.6243], ["Ga", 0.3377, 0.1666, 0.6255], ["Ga", 0.4966, 0.4965, 0.6236], ["Ga", 0.6601, 0.8312, 0.625], ["Ga", 0.4969, 0.9957, 0.6232], ["Ga", 0.6654, 0.333, 0.6228], ["Ga", 0.8284, 0.6632, 0.6237], ["Ga", 0.8263, 0.1626, 0.6252], ["N", 0.1634, 0.6642, 0.6086], ["N", 0.3312, 0.9994, 0.6087], ["N", 0.1707, 0.1691, 0.6103], ["N", 0.3292, 0.4979, 0.6097], ["N", 0.4938, 0.8285, 0.6089], ["N", 0.4998, 0.3325, 0.6087], ["N", 0.6637, 0.6657, 0.6096], ["N", 0.829, 0.9963, 0.6098], ["N", 0.6623, 0.1643, 0.609], ["N", 0.8321, 0.4997, 0.6084], ["N", 0.9957, 0.8309, 0.6093], ["N", 0.9983, 0.3296, 0.6097], ["Ga", 0.1668, 0.665, 0.5647], ["Ga", 0.3352, 0.0024, 0.565], ["Ga", 0.168, 0.1679, 0.5666], ["Ga", 0.3325, 0.4992, 0.5662], ["Ga", 0.4997, 0.8326, 0.5659], ["Ga", 0.5001, 0.3334, 0.5658], ["Ga", 0.6658, 0.6668, 0.5662], ["Ga", 0.8321, 0.9994, 0.5665], ["Ga", 0.6668, 0.1667, 0.5659], ["Ga", 0.8327, 0.4999, 0.5654], ["Ga", 0.9974, 0.8332, 0.5651], ["Ga", 0.9999, 0.3316, 0.5661], ["N", 0.0, 0.5, 0.5512], ["N", 0.1667, 0.8333, 0.5512], ["N", 0.0, 0.0, 0.5512], ["N", 0.1667, 0.3333, 0.5512], ["N", 0.3333, 0.6667, 0.5512], ["N", 0.3333, 0.1667, 0.5512], ["N", 0.5, 0.5, 0.5512], ["N", 0.6667, 0.8333, 0.5512], ["N", 0.5, 0.0, 0.5512], ["N", 0.6667, 0.3333, 0.5512], ["N", 0.8333, 0.6667, 0.5512], ["N", 0.8333, 0.1667, 0.5512], ["Ga", 0.0, 0.5, 0.5077], ["Ga", 0.1667, 0.8333, 0.5077], ["Ga", 0.0, 0.0, 0.5077], ["Ga", 0.1667, 0.3333, 0.5077], ["Ga", 0.3333, 0.6667, 0.5077], ["Ga", 0.3333, 0.1667, 0.5077], ["Ga", 0.5, 0.5, 0.5077], ["Ga", 0.6667, 0.8333, 0.5077], ["Ga", 0.5, 0.0, 0.5077], ["Ga", 0.6667, 0.3333, 0.5077], ["Ga", 0.8333, 0.6667, 0.5077], ["Ga", 0.8333, 0.1667, 0.5077], ["N", 0.1667, 0.6667, 0.4935], ["N", 0.3333, 1.0, 0.4935], ["N", 0.1667, 0.1667, 0.4935], ["N", 0.3333, 0.5, 0.4935], ["N", 0.5, 0.8333, 0.4935], ["N", 0.5, 0.3333, 0.4935], ["N", 0.6667, 0.6667, 0.4935], ["N", 0.8333, 1.0, 0.4935], ["N", 0.6667, 0.1667, 0.4935], ["N", 0.8333, 0.5, 0.4935], ["N", 0.0, 0.8333, 0.4935], ["N", 1.0, 0.3333, 0.4935], ["Ga", 0.1667, 0.6667, 0.4501], ["Ga", 0.3333, 1.0, 0.4501], ["Ga", 0.1667, 0.1667, 0.4501], ["Ga", 0.3333, 0.5, 0.4501], ["Ga", 0.5, 0.8333, 0.4501], ["Ga", 0.5, 0.3333, 0.4501], ["Ga", 0.6667, 0.6667, 0.4501], ["Ga", 0.8333, 1.0, 0.4501], ["Ga", 0.6667, 0.1667, 0.4501], ["Ga", 0.8333, 0.5, 0.4501], ["Ga", 0.0, 0.8333, 0.4501], ["Ga", 1.0, 0.3333, 0.4501], ["N", 0.0, 0.5, 0.4358], ["N", 0.1667, 0.8333, 0.4358], ["N", 0.0, 0.0, 0.4358], ["N", 0.1667, 0.3333, 0.4358], ["N", 0.3333, 0.6667, 0.4358], ["N", 0.3333, 0.1667, 0.4358], ["N", 0.5, 0.5, 0.4358], ["N", 0.6667, 0.8333, 0.4358], ["N", 0.5, 0.0, 0.4358], ["N", 0.6667, 0.3333, 0.4358], ["N", 0.8333, 0.6667, 0.4358], ["N", 0.8333, 0.1667, 0.4358], ["Ga", 0.0, 0.5, 0.3924], ["Ga", 0.1667, 0.8333, 0.3924], ["Ga", 0.0, 0.0, 0.3924], ["Ga", 0.1667, 0.3333, 0.3924], ["Ga", 0.3333, 0.6667, 0.3924], ["Ga", 0.3333, 0.1667, 0.3924], ["Ga", 0.5, 0.5, 0.3924], ["Ga", 0.6667, 0.8333, 0.3924], ["Ga", 0.5, 0.0, 0.3924], ["Ga", 0.6667, 0.3333, 0.3924], ["Ga", 0.8333, 0.6667, 0.3924], ["Ga", 0.8333, 0.1667, 0.3924], ["N", 0.1667, 0.6667, 0.3782], ["N", 0.3333, 1.0, 0.3782], ["N", 0.1667, 0.1667, 0.3782], ["N", 0.3333, 0.5, 0.3782], ["N", 0.5, 0.8333, 0.3782], ["N", 0.5, 0.3333, 0.3782], ["N", 0.6667, 0.6667, 0.3782], ["N", 0.8333, 1.0, 0.3782], ["N", 0.6667, 0.1667, 0.3782], ["N", 0.8333, 0.5, 0.3782], ["N", 0.0, 0.8333, 0.3782], ["N", 1.0, 0.3333, 0.3782], ["H", 0.3333, 1.0, 0.3555], ["H", 0.1667, 0.1667, 0.3555], ["H", 0.3333, 0.5, 0.3555], ["H", 0.5, 0.8333, 0.3555], ["H", 0.6667, 0.6667, 0.3555], ["H", 0.6667, 0.1667, 0.3555], ["H", 0.8333, 0.5, 0.3555], ["H", 0.0, 0.8333, 0.3555], ["H", 1.0, 0.3333, 0.3555], ["Ga", 0.004, 0.5044, 0.0006], ["Ga", 0.1713, 0.8347, 0.0001], ["Ga", 0.0052, 0.0023, 0.9973], ["Ga", 0.1693, 0.3387, 0.9987], ["Ga", 0.34, 0.6703, 0.0001], ["Ga", 0.337, 0.1667, 0.9988], ["Ga", 0.4988, 0.4989, 0.0007], ["Ga", 0.6688, 0.8355, 0.0019], ["Ga", 0.506, 0.001, 0.9993], ["Ga", 0.6688, 0.336, 0.9986], ["Ga", 0.8334, 0.668, 0.0008], ["Ga", 0.8351, 0.1689, 0.9992], ["N", 0.1703, 0.6688, 0.0144], ["N", 0.3387, 0.0016, 0.0136], ["N", 0.17, 0.1692, 0.0125], ["N", 0.3348, 0.5005, 0.0147], ["N", 0.5047, 0.8372, 0.0152], ["N", 0.5025, 0.3335, 0.0138], ["N", 0.6665, 0.667, 0.0146], ["N", 0.8395, 0.0045, 0.013], ["N", 0.6703, 0.1698, 0.0135], ["N", 0.8353, 0.5025, 0.014], ["N", 0.0027, 0.836, 0.0135], ["N", 1.0, 0.3343, 0.0138], ["Ga", 0.1672, 0.6671, 0.0576], ["Ga", 0.3344, 0.0005, 0.0572], ["Ga", 0.1672, 0.1671, 0.0565], ["Ga", 0.3332, 0.4998, 0.0576], ["Ga", 0.5001, 0.8339, 0.058], ["Ga", 0.5004, 0.3331, 0.0572], ["Ga", 0.6663, 0.6663, 0.0579], ["Ga", 0.8351, 0.0014, 0.0571], ["Ga", 0.6671, 0.1671, 0.0571], ["Ga", 0.8334, 0.5, 0.0574], ["Ga", 0.0005, 0.8342, 0.0572], ["Ga", 0.0, 0.3332, 0.0573], ["N", 0.0, 0.5, 0.0719], ["N", 0.1667, 0.8333, 0.0719], ["N", 0.0, 0.0, 0.0719], ["N", 0.1667, 0.3333, 0.0719], ["N", 0.3333, 0.6667, 0.0719], ["N", 0.3333, 0.1667, 0.0719], ["N", 0.5, 0.5, 0.0719], ["N", 0.6667, 0.8333, 0.0719], ["N", 0.5, 0.0, 0.0719], ["N", 0.6667, 0.3333, 0.0719], ["N", 0.8333, 0.6667, 0.0719], ["N", 0.8333, 0.1667, 0.0719], ["Ga", 0.0, 0.5, 0.1154], ["Ga", 0.1667, 0.8333, 0.1154], ["Ga", 0.0, 0.0, 0.1154], ["Ga", 0.1667, 0.3333, 0.1154], ["Ga", 0.3333, 0.6667, 0.1154], ["Ga", 0.3333, 0.1667, 0.1154], ["Ga", 0.5, 0.5, 0.1154], ["Ga", 0.6667, 0.8333, 0.1154], ["Ga", 0.5, 0.0, 0.1154], ["Ga", 0.6667, 0.3333, 0.1154], ["Ga", 0.8333, 0.6667, 0.1154], ["Ga", 0.8333, 0.1667, 0.1154], ["N", 0.1667, 0.6667, 0.1296], ["N", 0.3333, 1.0, 0.1296], ["N", 0.1667, 0.1667, 0.1296], ["N", 0.3333, 0.5, 0.1296], ["N", 0.5, 0.8333, 0.1296], ["N", 0.5, 0.3333, 0.1296], ["N", 0.6667, 0.6667, 0.1296], ["N", 0.8333, 1.0, 0.1296], ["N", 0.6667, 0.1667, 0.1296], ["N", 0.8333, 0.5, 0.1296], ["N", 0.0, 0.8333, 0.1296], ["N", 1.0, 0.3333, 0.1296], ["Ga", 0.1667, 0.6667, 0.173], ["Ga", 0.3333, 1.0, 0.173], ["Ga", 0.1667, 0.1667, 0.173], ["Ga", 0.3333, 0.5, 0.173], ["Ga", 0.5, 0.8333, 0.173], ["Ga", 0.5, 0.3333, 0.173], ["Ga", 0.6667, 0.6667, 0.173], ["Ga", 0.8333, 1.0, 0.173], ["Ga", 0.6667, 0.1667, 0.173], ["Ga", 0.8333, 0.5, 0.173], ["Ga", 0.0, 0.8333, 0.173], ["Ga", 1.0, 0.3333, 0.173], ["N", 0.0, 0.5, 0.1872], ["N", 0.1667, 0.8333, 0.1872], ["N", 0.0, 0.0, 0.1872], ["N", 0.1667, 0.3333, 0.1872], ["N", 0.3333, 0.6667, 0.1872], ["N", 0.3333, 0.1667, 0.1872], ["N", 0.5, 0.5, 0.1872], ["N", 0.6667, 0.8333, 0.1872], ["N", 0.5, 0.0, 0.1872], ["N", 0.6667, 0.3333, 0.1872], ["N", 0.8333, 0.6667, 0.1872], ["N", 0.8333, 0.1667, 0.1872], ["Ga", 0.0, 0.5, 0.2307], ["Ga", 0.1667, 0.8333, 0.2307], ["Ga", 0.0, 0.0, 0.2307], ["Ga", 0.1667, 0.3333, 0.2307], ["Ga", 0.3333, 0.6667, 0.2307], ["Ga", 0.3333, 0.1667, 0.2307], ["Ga", 0.5, 0.5, 0.2307], ["Ga", 0.6667, 0.8333, 0.2307], ["Ga", 0.5, 0.0, 0.2307], ["Ga", 0.6667, 0.3333, 0.2307], ["Ga", 0.8333, 0.6667, 0.2307], ["Ga", 0.8333, 0.1667, 0.2307], ["N", 0.1667, 0.6667, 0.2449], ["N", 0.3333, 1.0, 0.2449], ["N", 0.1667, 0.1667, 0.2449], ["N", 0.3333, 0.5, 0.2449], ["N", 0.5, 0.8333, 0.2449], ["N", 0.5, 0.3333, 0.2449], ["N", 0.6667, 0.6667, 0.2449], ["N", 0.8333, 1.0, 0.2449], ["N", 0.6667, 0.1667, 0.2449], ["N", 0.8333, 0.5, 0.2449], ["N", 0.0, 0.8333, 0.2449], ["N", 1.0, 0.3333, 0.2449], ["H", 0.3333, 1.0, 0.2676], ["H", 0.1667, 0.1667, 0.2676], ["H", 0.3333, 0.5, 0.2676], ["H", 0.5, 0.8333, 0.2676], ["H", 0.6667, 0.6667, 0.2676], ["H", 0.6667, 0.1667, 0.2676], ["H", 0.8333, 0.5, 0.2676], ["H", 0.0, 0.8333, 0.2676], ["H", 1.0, 0.3333, 0.2676], ["O", 0.7245, 0.6816, 0.8556], ["Hf", 0.6089, 0.418, 0.7455], ["Hf", 0.6561, 0.6672, 0.9358], ["Hf", 0.4417, 0.3221, 0.9276], ["Er", 0.0495, 0.1956, 0.7586], ["Er", 0.1675, 0.7222, 0.7482], ["O", 0.828, 0.1687, 0.9548], ["Er", 0.7199, 0.0376, 0.8176], ["O", 0.1719, 0.8457, 0.9591], ["O", 0.5196, 0.0373, 0.8266], ["O", 0.7459, 0.5748, 0.7207], ["Er", 0.9639, 0.1336, 0.689], ["Hf", 0.6687, 0.976, 0.9314], ["O", 0.7804, 0.3573, 0.8952], ["O", 0.4683, 0.1882, 0.9031], ["O", 0.2927, 0.9206, 0.7243], ["O", 0.9911, 0.5884, 0.8532], ["O", 0.895, 0.9582, 0.8355], ["O", 0.814, 0.6448, 0.6647], ["O", 0.1585, 0.3513, 0.9584], ["Hf", 0.3264, 0.9145, 0.81], ["O", 0.6063, 0.7888, 0.9062], ["O", 0.0075, 0.5555, 0.7178], ["O", 0.7377, 0.4102, 0.7771], ["O", 0.8192, 0.1602, 0.6652], ["O", 0.1616, 0.3391, 0.6692], ["O", 0.2937, 0.6478, 0.6651], ["O", 0.0113, 0.356, 0.9075], ["O", 0.6471, 0.848, 0.7863], ["O", 0.4832, 0.4838, 0.6641], ["Er", 0.4179, 0.5899, 0.7538], ["O", 0.3152, 0.7543, 0.7859], ["O", 0.6865, 0.3445, 0.6637], ["Er", 0.2023, 0.5534, 0.9316], ["O", 0.5091, 0.4964, 0.9593], ["O", 0.9945, 0.5008, 0.6631], ["Er", 0.3428, 0.2945, 0.8013], ["O", 0.1211, 0.1046, 0.7914], ["O", 0.8869, 0.0143, 0.7305], ["O", 0.2717, 0.3019, 0.9064], ["O", 0.5274, 0.9994, 0.9582], ["O", 0.8255, 0.6843, 0.9596], ["O", 0.152, 0.9297, 0.9018], ["Er", 0.5583, 0.1597, 0.6921], ["Hf", 0.1387, 0.7708, 0.8757], ["Hf", 0.2774, 0.0606, 0.7474], ["O", 0.3523, 0.5851, 0.8936], ["O", 0.7792, 0.1725, 0.8561], ["Hf", 0.7821, 0.8719, 0.874], ["O", 0.5974, 0.0153, 0.7211], ["O", 0.4679, 0.4762, 0.7233], ["O", 0.4, 0.5649, 0.8317], ["O", 0.616, 0.8513, 0.8488], ["O", 0.8217, 0.1445, 0.773], ["O", 0.3807, 0.1209, 0.787], ["Er", 0.6209, 0.6754, 0.816], ["O", 0.7313, 0.3373, 0.7203], ["O", 0.4801, 0.98, 0.6633], ["Hf", 0.0093, 0.8242, 0.9346], ["O", 0.1848, 0.1616, 0.7284], ["Hf", 0.9357, 0.3614, 0.8635], ["Er", 0.0525, 0.1876, 0.9272], ["O", 0.581, 0.7611, 0.7263], ["Hf", 0.7023, 0.9553, 0.7464], ["Er", 0.888, 0.3689, 0.7523], ["Hf", 0.865, 0.5194, 0.8108], ["Er", 0.183, 0.5334, 0.8119], ["Hf", 0.4437, 0.7822, 0.8777], ["O", 0.0045, 0.5027, 0.959], ["O", 0.687, 0.3423, 0.9577], ["Er", 0.3353, 0.3052, 0.6921], ["O", 0.029, 0.5621, 0.7799], ["O", 0.7182, 0.4066, 0.8425], ["Er", 0.3627, 0.9889, 0.9288], ["O", 0.3531, 0.6757, 0.9607], ["O", 0.9471, 0.3843, 0.8182], ["O", 0.3796, 0.1767, 0.6654], ["O", 0.2965, 0.7714, 0.8463], ["O", 0.833, 0.7727, 0.907], ["O", 0.0145, 0.001, 0.9553], ["O", 0.0176, 0.0133, 0.6639], ["Hf", 0.8485, 0.3515, 0.9366], ["O", 0.2792, 0.7717, 0.9042], ["Hf", 0.3147, 0.4216, 0.8667], ["Hf", 0.8351, 0.5001, 0.689], ["O", 0.2266, 0.4081, 0.7798], ["Er", 0.5941, 0.1981, 0.8646], ["Hf", 0.1371, 0.4992, 0.6923], ["O", 0.1586, 0.9, 0.8371], ["Hf", 0.0221, 0.9097, 0.81], ["O", 0.8696, 0.7089, 0.8041], ["O", 0.8454, 0.0346, 0.905], ["O", 0.6196, 0.8049, 0.6652], ["O", 0.5385, 0.9813, 0.8983], ["O", 0.5972, 0.4999, 0.9069], ["O", 0.5296, 0.4917, 0.7811], ["Er", 0.7876, 0.559, 0.8816], ["O", 0.1536, 0.8833, 0.7772], ["O", 0.3756, 0.3023, 0.8459], ["O", 0.0349, 0.327, 0.7224], ["O", 0.3559, 0.1659, 0.9578], ["Er", 0.4611, 0.8217, 0.6929], ["O", 0.9899, 0.6576, 0.9077], ["O", 0.6752, 0.8374, 0.9604], ["Er", 0.6373, 0.6486, 0.6908], ["O", 0.4565, 0.2293, 0.7275], ["O", 0.2828, 0.629, 0.7237], ["O", 0.1318, 0.3853, 0.8524]]}, "definitions": "The barrier for holes is the channel's valence edge less the insulator's, and that for electrons is the insulator's conduction edge less the channel's. By our own rule, the glass's valence edge passes over one filled level for every 20 anions, which in oxides usually puts it 0.2 to 0.7 eV under the highest, and with nitrogen can put it further. Its conduction edge passes over up to as many empty levels that are spread over fewer than ten atoms.", "notes_on_the_results": {"known_limit": "Against 12 measured cases on GaN and SiC, ten of this method's conduction edges were within about 0.8 eV, as often high as low. MgO's was about 3 eV too low, and that of an oxide of Al and Ti 1.5 eV too high. So a change in the barrier for electrons between insulators was no better than predicting none. Where our DFT code holds a lanthanide's 4f shell in the core, it uses pslibrary's PAW files with an added f projector. That projector was set by agreement with VASP, so a repeat in VASP isn't wholly independent. "}, "run_times": ["r²SCAN and HSE06 on the channel's crystal in our DFT code (4 atoms): 11 s on 16 vCPUs (Intel Xeon).", "melt, quench and vibrations of the glass with PET-MAD, 6 runs (99 atoms): 1,912 to 2,862 s each on 4 vCPUs (AMD EPYC).", "r²SCAN relaxation of the glass in our DFT code, 6 runs (99 atoms): 216 to 618 s each on 16 vCPUs (AMD EPYC, Intel Xeon).", "levels of the glass in our DFT code, once with HSE06 and twice with dielectric-dependent PBE0, 6 runs (99 atoms): 342 to 665 s each on 16 vCPUs (AMD EPYC, Intel Xeon).", "melt and quench of the insulator on the channel with PET-MAD, 10 runs (276 atoms): 792 to 3,692 s each on 16 vCPUs (AMD EPYC).", "r²SCAN relaxation of the stack in our DFT code, 10 runs (366 atoms): 374 to 838 s each on 16 vCPUs (AMD EPYC, Intel Xeon)."]}